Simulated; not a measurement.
{"formula": "K2PaNbO6", "space_group": "P4mm", "property": "spin–orbit splittings at the band edges", "method": {"name": "r²SCAN with spin–orbit coupling", "program": "dft", "known_error": "In our tests on 11 semiconductors with no atom heavier than tellurium, r²SCAN's split-off energies were typically 5% under the measured ones (in Carrier and Wei, arXiv:cond-mat/0403409), while its gaps are usually too narrow, and its spin splittings have had only one test against measurement (Sakano et al., arXiv:1205.3005)."}, "notes": ["The bands, and so the gap, were made self-consistent with spin–orbit coupling, with no atom moved.", "Coordinates of k are in the reciprocal axes of the conventional cell.", "The remaining notes are on the crystal's structure and ground state.", "Few compounds of Pa have been made, so a missing competing phase is likelier than usual.", "Where empty 5f levels set the gap, that in r²SCAN can be far narrower than a hybrid functional's, and we haven't tested it against measurement.", "With spin–orbit coupling a gap in r²SCAN is usually too narrow, so it needn't be nearer the real one than the gap without."], "values": {"r²SCAN_gap_without_the_coupling_eV": 3.41, "r²SCAN_gap_with_the_coupling_eV": 3.23, "valence_top_at": "near k = (0.5, 0.38, 0)", "conduction_bottom_at": "near k = (0.25, 0, 0.5)", "valence_spin_splitting_meV": 130, "valence_spin_splitting_coefficient_α_eV_Å": 0.59, "conduction_spin_splitting_meV": 53}, "structure": {"cell": {"a": 5.865, "c": 4.332}, "sites": [["K", "2c", 0.5, 0, 0], ["Pa", "1a", 0, 0, 0.4778], ["Nb", "1b", 0.5, 0.5, 0.5361], ["O", "1a", 0, 0, 0.9765], ["O", "1b", 0.5, 0.5, 0.9537], ["O", "4d", 0.2623, 0.2623, 0.4689]], "relaxed_in": "r²SCAN", "starting_structure": "a calculated one from the Alexandria database"}, "ground_state": {"method": "r²SCAN", "program": "dft", "energy_above_hull_meV_per_atom": 9, "magnetic_order": "none"}, "notes_on_the_results": {"notes": ["Without the coupling, neither edge is a threefold level that lies clear of the other bands, so no split-off energy is given.", "Spins at the valence edge: the band's two branches lie 132 meV apart. The edge lies 0.134 Å⁻¹ from M, where time reversal makes them meet, and 44 meV higher than the band there. Near M they part by 2αk, with a linear coefficient α of 0.59 eV Å across [0 0 1] and next to nothing along it. The spins circle round the point at right angles to k, in Rashba's pattern. Their component along any one axis makes up at most 50% of their squared length, with each direction of k weighted by its splitting squared. Rashba's pattern makes up 100% of the spins' squared length, with the same weights.", "Spins at the conduction edge: the band's two branches lie 53 meV apart. The edge is a valley away from the k-points at which time reversal makes them meet, so it has no linear coefficient. Of such points the band comes nearest to the edge at R, 18 meV higher, near which its branches part by 2αk, with α of 0.09 eV Å along [1 0 0], under 0.05 along [0 1 0], and next to nothing at right angles to both."]}, "run_times": {"this_property": ["r²SCAN+SOC single point with band energies (10 atoms, 72 k-points, with a search for the band edges over many further k-points): 14 s on 16 vCPUs (Intel Xeon)."]}}